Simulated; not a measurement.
{"formula": "Ba3ScP3", "space_group": "Pnma", "property": "band gap under pressure", "method": {"name": "r²SCAN+rVV10, from cells of slightly less and more volume with the shape and atoms relaxed, at 0 K", "program": "dft", "known_error": "In our tests of r²SCAN on nine mostly stiff crystals without moments, the gap's dE/d ln V was on average 1.0 eV from the measured one and its dE/dP 7 meV per GPa, though a soft crystal's error per GPa can be many times that."}, "notes": ["The remaining notes are on the crystal's structure and ground state.", "The gap in r²SCAN+rVV10 is typically 20 to 30% too narrow, by our tests."], "caution": "Some of these results are doubtful; see the notes after them.", "values": {"gap_slope_with_pressure_meV_per_GPa": -7.9, "gap_slope_with_log_volume_eV": 0.29, "least_direct_gap_slope_with_log_volume_eV": 1.6, "hydrostatic_bulk_modulus_GPa": 37.3}, "structure": {"cell": {"a": 13.378, "b": 4.563, "c": 14.468}, "sites": [["Ba", "4c", 0.0808, 0.25, 0.1007], ["Ba", "4c", 0.2698, 0.25, 0.2966], ["Ba", "4c", 0.3561, 0.25, 0.9981], ["Sc", "4c", 0.051, 0.25, 0.705], ["P", "4c", 0.0317, 0.25, 0.3462], ["P", "4c", 0.0903, 0.25, 0.8781], ["P", "4c", 0.2266, 0.25, 0.6315]], "relaxed_in": "r²SCAN+rVV10", "starting_structure": "a guess, made by putting other elements into another crystal's structure, and relaxing or resizing it with learned potentials"}, "ground_state": {"method": "r²SCAN+rVV10", "program": "dft", "energy_above_hull_meV_per_atom": 0, "band_gap_eV": 1.29, "magnetic_order": "none"}, "notes_on_the_results": {"notes": ["With 2% less and more volume (steps of 0.02 in ln V), and the shape and atoms relaxed, the pressure changes by +0.78 and −0.71 GPa, which is a bulk modulus of 37.3 GPa. Each 1% of volume changes a by 0.41%, b by 0.21% and c by 0.39%.", "The r²SCAN+rVV10 gap changes by −5 meV when squeezed and by +7 meV when stretched, so dE/d ln V is 0.29 eV and dE/dP is −7.9 meV per GPa.", "The least direct gap changes by −31 meV when squeezed and by +33 meV when stretched, so its dE/d ln V is 1.60 eV and its dE/dP is −42.8 meV per GPa.", "A slope of under 1 eV in the volume is within the method's error, so even its sign is unsure."]}, "run_times": {"this_property": ["r²SCAN+rVV10 relaxation in a fixed cell, 6 runs (28 atoms, 60 k-points): from 30 s (3 steps) to 76 s (4 steps) on 16 vCPUs, summing to 5.2 min.", "r²SCAN+rVV10 single point with band energies, 3 runs (28 atoms, 12 k-points, bands at 22 k-points): 13 to 22 s each on 16 vCPUs, summing to 53 s.", "Together these used 97 vCPU-minutes."]}}